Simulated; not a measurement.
{"formula": "Sr2PdAu4Sn3", "space_group": "P-4m2", "property": "optical response and colour of a metal", "method": {"name": "r²SCAN", "program": "our DFT code", "known_error": "In our tests on 21 metals, its reflectance near 633 nm missed the measured one by 4 percentage points in the median, but by 19 to 28 in copper, TiN and AuAl₂, and in an earlier test by 38 in VN."}, "notes": ["The spectrum is that of independent particles, without local fields or spin–orbit coupling. The free electrons' damping isn't calculated, but taken as 0.1 eV. The transitions between bands are smeared by 0.1 eV, and their lifetimes, which would smooth peaks and dips, are left out.", "A reflectance is a flat surface's at normal incidence, and the colour is that of its mirror reflection in daylight. They and ε are means over polarisations. The film is free-standing and has that mean ε, and the sunlight is AM1.5G. The sphere is far smaller than the wavelength, and a value for a range is a mean over photon energy.", "r²SCAN puts the filled d bands of Au too high, so any transitions from them begin too low, in a true metal by some tenths of an eV.", "The lowest plasmon is taken as the first energy at which ε₁ rises through zero with an ε₂ under 2, or under 5 if that zero is sharp. The strongest peak of energy loss can lie far higher. Over 8 eV ε₁ often grazes zero, so the plasmon can be many eV wide, and another zero could have counted. Its energy hasn't been tested against measurement."], "values": {"unscreened_plasma_energy_of_free_electrons_eV": 4.66, "least_unscreened_plasma_energy_over_polarisations_eV": 3.44, "polarisation_of_plasmon_and_onset": "across c", "lowest_plasmon_eV": 11.57, "interband_onset_eV": null, "reflectance_percent": {"450 nm": 56, "550 nm": 57, "633 nm": 58, "650 nm": 58}, "permittivity_at_633_nm": {"ε1": -4.9, "ε2": 16}, "interband_ε2": {"0.5 eV": 62, "0.75 eV": 36, "1 eV": 24, "1.25 eV": 16, "1.5 eV": 16, "2 eV": 16, "3 eV": 6.7, "5 eV": 6.5}, "plasmonic_quality_−ε1/ε2_at_633_nm": 0.3, "colour_CIELAB": {"L*": 80, "a*": -1, "b*": 1, "C*": 2}, "sunlight_absorbed_by_an_opaque_piece_percent": 38, "daylight_through_a_10_nm_film_percent": 28, "width_of_hyperbolic_range_eV": 0.0, "absorption_of_a_small_sphere_in_water_um2_per_um3": {"400 to 700 nm": 24, "700 to 1350 nm": 7.0}, "mean_interband_ε2_from_800_to_2500_nm": 28}, "structure": {"cell": {"a": 4.585, "c": 11.426}, "sites": [["Sr", "2g", 0, 0.5, 0.243], ["Pd", "1a", 0, 0, 0], ["Au", "1c", 0.5, 0.5, 0.5], ["Au", "1d", 0, 0, 0.5], ["Au", "2g", 0, 0.5, 0.8653], ["Sn", "1b", 0.5, 0.5, 0], ["Sn", "2g", 0, 0.5, 0.6321]], "relaxed_in": "r²SCAN", "starting_structure": "a calculated one from the Alexandria database"}, "ground_state": {"method": "r²SCAN", "program": "our DFT code", "energy_above_hull_meV_per_atom": 62, "magnetic_order": "none"}, "repeats": [{"of": "a metal's optical spectrum", "report": ["Where the record gives no value, any figure that this repeat has for it isn't a value either.", "Optical spectrum by independent particles, in VASP with r²SCAN, on the structure that r²SCAN relaxed in our DFT code, without local fields or spin–orbit coupling. It takes from our DFT code what the highest bands add to ε₁. The free electrons' damping isn't calculated, but taken as 0.1 eV. VASP smears the transitions by 0.25 eV, against 0.1 in our DFT code, so more of the lowest ones' absorption can show at 0.5 eV.", "The free electrons' plasma energy is 4.55 eV (5.1 across c and 3.2 along c). The plasmon is given for light polarised across c, where the crystal conducts best. That polarisation's ε₁ first rises through zero at 4.18 eV, but with an ε₂ of 5.4 that is too damped to count as a plasmon. The lowest zero that is sharp, or has little loss, is the plasmon at 11.51 eV.", "The transitions between bands give a mean ε₂ of 75 at 0.5 eV, 25 at 1 eV, 16 at 2 eV, 7.9 at 3 eV and 6.3 at 5 eV. For light polarised across c, their ε₂ is already over 1 at 0.3 eV, the lowest energy that is looked at, so no onset is given. A clear window, in which it stays under 1 just above the plasmon, is looked for only where the plasmon lies under 5 eV.", "At 633 nm (1.96 eV) the mean ε is −4.3 + 16i, so that −ε₁/ε₂ is 0.26, and a flat surface reflects 57%, as a mean over polarisations. By axis it reflects 54% across c and 63% along c, a contrast of 8 points by the unrounded values.", "It reflects 53% at 450 nm, 57% at 550 nm and 57% at 650 nm. In daylight that is a lightness L* of 80, with a* = −2 (red is positive and green negative) and b* = 4 (yellow is positive and blue negative), for a chroma of 4.", "An opaque piece absorbs 38% of sunlight (AM1.5G), and a free film 10 nm thick, with its ε averaged over directions, would pass 29% of daylight.", "A sphere of it in water, far smaller than the wavelength, has a cross-section for absorption, in μm² for each μm³, of 23 from 400 to 700 nm and 6.8 from 700 to 1350 nm, as means over photon energy. It has no strong, clear peak between 0.5 and 5 eV, but rises to 71 by 5 eV. The sphere's plasmon needs ε₁ near −3.5 and a small ε₂.", "From 800 to 2500 nm the transitions between bands give a mean ε₂ of 31. Within that range their ε₂ is 75 at 0.5 eV, 40 at 0.75 eV, 25 at 1 eV, 18 at 1.25 eV and 17 at 1.5 eV.", "From 4.19 eV to 4.78 eV, ε₁ is negative for one polarisation and positive for another. But to count as hyperbolic it has to be larger in size than ε₂ in both, and no such range is 0.05 eV wide. Within that stretch it comes nearest at 4.50 eV, where ε is 0.44 + 5.8i across c and −0.64 + 6.9i along c.", "These values are from the mean of the spectra on several k-meshes, whose plasma energies are 4.5, 4.6 and 4.6 eV."]}], "notes_on_the_results": {"notes": ["The free electrons' plasma energy is 4.66 eV (5.2 across c and 3.4 along c). The plasmon is given for light polarised across c, where the crystal conducts best. That polarisation's ε₁ first rises through zero at 4.21 eV, but with an ε₂ of 5.3 that is too damped to count as a plasmon. The lowest zero that is sharp, or has little loss, is the plasmon at 11.57 eV.", "For light polarised across c, the ε₂ of the transitions between bands is already over 1 at 0.3 eV, the lowest energy that is looked at, so no onset is given. A clear window, in which it stays under 1 just above the plasmon, is looked for only where the plasmon lies under 5 eV.", "At 633 nm, depending on the polarisation, it reflects 55% across c and 64% along c, a contrast of 9 points.", "The absorption of a small sphere of it in water has no strong, clear peak between 0.5 and 5 eV, but rises to 70 μm² per μm³ by 5 eV. The sphere's plasmon needs ε₁ near −3.5 and a small ε₂.", "From 4.21 eV to 4.82 eV, ε₁ is negative for one polarisation and positive for another, and that is the widest of several such stretches. But to count as hyperbolic it has to be larger in size than ε₂ in both, and no such range is 0.05 eV wide. Within that stretch it comes nearest at 4.48 eV, where ε is 0.55 + 5.4i across c and −0.68 + 6.7i along c."]}, "run_times": {"this_property": ["Our DFT code, r²SCAN single point with independent-particle optics (10 atoms, 256 k-points, 128-point k-mesh for the optics, 164 bands, k·p interpolation between the k-points): 2.0 min on 4 vCPUs (AMD EPYC)."]}}